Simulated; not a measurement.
{"formula": "Ag5OF5", "space_group": "C2/m", "property": "lattice thermal conductivity", "of": {"temperature_K": 300}, "method": {"name": "harmonic phonons by finite displacements in r²SCAN", "program": "Our DFT code for the forces and phonopy 4.13 for the interpolation, with our own scripts for the force constants and sums", "known_error": "In our tests of r²SCAN, 11 of 136 crystals with a measured structure had an imaginary mode, and in 7 crystals whose lowest mode was at 20i to 73i cm⁻¹, VASP's lay within 9 cm⁻¹ of it."}, "notes": ["The electrons are smeared by 0.15 eV, which weakens any anomaly that comes from the Fermi surface.", "The k-points can move a metal's low modes far: in our tests a denser mesh raised one by half in one metal, and made a large imaginary one real in another.", "The spectrum is that of this magnetic state, and weak moments that the real metal lacks could hide an instability.", "Wavevectors q are in the reciprocal axes of the conventional cell.", "The remaining notes are on the crystal's structure and ground state.", "Without a U, r²SCAN can turn an insulating oxide or halide with moments into a metal.", "r²SCAN can give a metal moments that are too large, or that the real one lacks, and can choose the wrong order."], "caution": "Some of these results are doubtful; see the notes after them.", "values": {"conductivity_W_per_m_K": null}, "structure": {"cell": {"a": 10.681, "b": 4.904, "c": 6.642, "beta": 108.25}, "sites": [["Ag", "2a", 0, 0, 0], ["Ag", "4i", 0.3426, 0, 0.6828], ["Ag", "4i", 0.3533, 0, 0.1691], ["O", "2b", 0, 0.5, 0], ["F", "2d", 0, 0.5, 0.5], ["F", "4i", 0.1771, 0, 0.8549], ["F", "4i", 0.2018, 0, 0.3431]], "relaxed_in": "r²SCAN", "starting_structure": "a calculated one from the Alexandria database"}, "ground_state": {"method": "r²SCAN", "program": "our DFT code", "energy_above_hull_meV_per_atom": 63, "magnetic_order": "antiferromagnetic", "kind_of_order_is_decided_in_this_method": false}, "notes_on_the_results": {"notes": ["No conductivity was calculated, since the Boltzmann equation needs every phonon to be real.", "The imaginary modes weren't calculated again with more k-points, although too few can make one where the bands are steep.", "There are imaginary modes at 2 of the 6 wavevectors that were calculated. The lowest calculated mode is 83i cm⁻¹ at q = (1/2, 1/2, 0). It has 63% of its kinetic energy on O and 33% on F. O moves furthest. So in r²SCAN the crystal would distort at 0 K, but that functional can invent such a mode in a magnetic metal. In our test it gave a stable ferromagnet (hcp Co) a mode of about 250i cm⁻¹ in two codes, where PBEsol has a real one at 266 cm⁻¹.", "The remaining notes are on the crystal's structure and ground state.", "The magnetic order is undecided, since the lowest states are too close to rank with confidence."]}, "run_times": {"this_property": ["Our DFT code, r²SCAN single point, 103 runs (spin-polarised): from 29 s (22 atoms, 200 k-points) to 3.6 min (44 atoms, 100 k-points) on 16 vCPUs (AMD EPYC), summing to 3.4 h.", "phonopy, phonon spectrum and thermal properties from given force constants (11 atoms): 2 s on 4 vCPUs (AMD EPYC).", "phonopy, phonon density of states from given force constants (11 atoms): 2 s on 4 vCPUs (AMD EPYC).", "Together these used 55 vCPU-hours."]}}